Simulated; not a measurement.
{"formula": "Y2ScN3", "space_group": "P-3m1", "property": "dielectric response", "method": {"name": "r²SCAN perturbation theory, at 0 K", "program": "dft", "known_error": "In our tests against measurements, in r²SCAN, electronic permittivities over 5, in transition metals' compounds, were typically 16% too high (12 crystals), and static ones over 40 were from 6 to 130% too high, the largest worst (8, mostly measured at room temperature)."}, "notes": ["In our tests on crystals that have gaps under 1.5 eV and no Pb or Bi, the electronic permittivity was up to 40% off.", "The indices and the reflectance, at normal incidence, hold well below the gap and above the vibrations, and the polarisability is by Clausius and Mossotti's relation. A single permittivity is a mean over directions, and the single index and the reflectance follow from the mean electronic permittivity. The principal indices are listed lowest first, and the birefringence is their spread.", "Tensors have x along a and y in the plane of a and b, and a Born tensor is that of the atom at its site's listed position, with a row for each direction of the field. An element's sites are numbered in the structure's order.", "The listed frequencies are harmonic, at Γ and transverse, with each degenerate set given once. Stability away from Γ wasn't calculated."], "caution": "Some of these results are doubtful; see the notes after them.", "values": {"static_permittivity": 69.3, "electronic_permittivity": 9.93, "ionic_permittivity": 59.4, "refractive_index": 3.15, "principal_refractive_indices": [3.144, 3.144, 3.166], "birefringence": 0.021, "reflectance_below_the_gap": 0.269, "electronic_polarisability_Å3_per_formula_unit": 14.5, "static_permittivity_tensor": [[70.3, 0, 0], [0, 70.3, 0], [0, 0, 67.4]], "electronic_permittivity_tensor": [[9.89, 0, 0], [0, 9.89, 0], [0, 0, 10.0]], "born_charges_e": [{"site": "Y", "mean": 4.37, "tensor": [[4.27, 0, 0], [0, 4.27, 0], [0, 0, 4.56]]}, {"site": "Sc", "mean": 4.03, "tensor": [[4.2, 0, 0], [0, 4.2, 0], [0, 0, 3.7]]}, {"site": "N1", "mean": -4.38, "tensor": [[-4.31, 0, 0], [0, -4.31, 0], [0, 0, -4.51]]}, {"site": "N2", "mean": -4.2, "tensor": [[-4.22, 0, 0], [0, -4.22, 0], [0, 0, -4.16]]}], "infrared_active_frequencies_cm-1": [146, 218, 222, 342, 365, 604], "permittivity_that_each_adds": [3.64, 18.6, 36.6, 0.56, 0.01, 0.0], "other_optical_frequencies_cm-1": [129, 272, 373, 594], "highest_polar_longitudinal_frequency_cm-1": 604}, "structure": {"cell": {"a": 3.373, "c": 8.256}, "sites": [["Y", "2d", "1/3", "2/3", 0.3266], ["Sc", "1a", 0, 0, 0], ["N", "1b", 0, 0, 0.5], ["N", "2d", "1/3", "2/3", 0.8458]], "relaxed_in": "r²SCAN", "starting_structure": "a calculated one from the Open Quantum Materials Database"}, "ground_state": {"method": "r²SCAN", "program": "dft", "energy_above_hull_meV_per_atom": 51, "magnetic_order": "none"}, "notes_on_the_results": {"notes": ["The k-mesh may be coarse for the vibrations. It wasn't refined further, since a small error in their forces would change the static permittivity by under 4%.", "The least direct gap is only 1.03 eV in r²SCAN, whose gaps are usually too narrow, so the electronic permittivity and the figures that grow with it may be too large. In our tests r²SCAN's ε∞ was 7% above measurement in GaAs, but 29% in Cu₂O, whose band edge has d states.", "Of the 59.4 that the ions add to the mean permittivity, 36.6 comes from the vibration at 222 cm⁻¹ (kinetic energy 84% N and 15% Y) and 18.6 from that at 218 cm⁻¹ (82% N and 18% Y). The lowest vibration that adds 0.1 or more is at 146 cm⁻¹ (81% Sc and 18% Y), and adds 3.64. The polar vibrations' mean frequency, weighted by what each adds and taken over inverse squares, is 213 cm⁻¹.", "The lowest optical vibration's kinetic energy is 98% Y, and the highest one's 89% N.", "The structure's symmetry forbids piezoelectricity.", "The remaining notes are on the crystal's structure and ground state.", "In r²SCAN, a gap as narrow as this crystal's is often half the real one, or less."]}, "run_times": {"this_property": ["r²SCAN DFPT Γ-point phonons, permittivity and Born charges with their ground state (6 atoms, 243 k-points, 1,125-point k-mesh for the density and further k-points of its own for the field's response): 87 s on 4 vCPUs (AMD EPYC 9R45)."]}}